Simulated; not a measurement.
{"formula": "Mg5Ni", "space_group": "C2/m", "property": "plasma frequency and Fermi velocity", "method": {"name": "r²SCAN", "program": "The DFT code and BoltzTraP2 26.3.1", "known_error": "In our tests on 28 metals, its plasma frequencies missed the measured ones by 13% in the median and were mostly too high, most of all in the magnets Fe and FeSn, at 1.7 and 2.6 times the measured."}, "notes": ["BoltzTraP2 interpolated the bands from 3818 irreducible k-points. The sums over the Fermi surface are at 300 K, without spin–orbit coupling. The plasma frequency is Drude's, unscreened. All electrons are taken to have one mean free path λ, which isn't calculated. Correlations that make electrons heavier are left out."], "values": {"plasma_frequency_eV": 5.37, "rms_fermi_velocity_1e5_m_per_s": 7.98, "resistivity_times_mean_free_path_1e-16_ohm_m2": 14.4, "lowest_plasma_frequency_eV": 5.22, "highest_plasma_frequency_eV": 5.64, "resistivity_times_mean_free_path_along_best_axis_1e-16_ohm_m2": 14.0, "resistivity_times_mean_free_path_along_worst_axis_1e-16_ohm_m2": 15.0}, "structure": {"cell": {"a": 10.591, "b": 3.218, "c": 7.225, "beta": 110.32}, "sites": [["Mg", "2a", 0, 0, 0], ["Mg", "4i", 0.3361, 0, 0.2067], ["Mg", "4i", 0.3606, 0, 0.6378], ["Ni", "2c", 0, 0, 0.5]], "relaxed_in": "r²SCAN", "starting_structure": "a calculated one from the Alexandria database"}, "ground_state": {"method": "r²SCAN", "program": "dft", "energy_above_hull_meV_per_atom": 40, "magnetic_order": "none"}, "notes_on_the_results": {"notes": ["The plasma frequency is 5.64 eV at 3° from the normal to the ab plane, 5.25 along b and 5.22 at 3° from a, with a root mean square of 5.37. On their own k-mesh, these sums have 0.33 states per eV and atom at the Fermi level.", "The resistivity times λ is 14.0 × 10⁻¹⁶ Ω m² at 3° from the normal to the ab plane, 14.4 along b and 15.0 at 3° from a, with a harmonic mean of 14.4."]}, "run_times": {"this_property": ["r²SCAN single point with band energies, 8 runs (6 atoms, 432 k-points): from 7 s (bands at 516 k-points) to 17 s (bands at 1,909 k-points) on 16 vCPUs (AMD EPYC), summing to 81 s.", "BoltzTraP2, band interpolation and Boltzmann transport, 3 runs (6 atoms): from 12 s (4 bands, 205 irreducible k-points) to 22 s (5 bands, 1,411 irreducible k-points) on 4 vCPUs (AMD EPYC), summing to 46 s.", "BoltzTraP2, band interpolation and Boltzmann transport (6 atoms, 5 bands, 3,818 irreducible k-points): 35 s on 32 vCPUs (AMD EPYC).", "Together these used 43 vCPU-minutes."]}}